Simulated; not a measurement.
{"material": "amorphous SiO₂/largely crystalline HfO₂ with an oxide layer of 50% La and 50% Sr", "family": "dipole layers between amorphous silica and largely crystalline hafnia", "design": {"dopant": "La", "codopant": "Sr", "share": 50}, "added_cations_1e14_per_cm2": {"La": 3.63, "Sr": 3.63}, "method": "Learned potentials made this structure. NEP89 quenched the two films, and PET-MAD relaxed them, and then, with every mass set to 25 u, melted the middle of the stack at 5000 K, held it at 3200 K for 4.5 ps, cooled it to 1400 K in 9 ps and then to 100 K, and relaxed it. r²SCAN at 500 eV (PAW, Γ point, dipole correction) then relaxed it for up to 12 steps, towards 0.12 eV/Å. Atoms tagged 0 stayed where the potentials put them, and those tagged 2 moved as one body. The undoped stacks' and crystalline oxides' values were calculated beforehand in the DFT code, with the same PAW files. A threshold shift is the vacuum step of a blank, which is the same stack with a layer of HfO₂, less this stack's.", "check_against_measurements": "This method missed its check: for six elements, differences between mean shifts were 0.32 V off, where 0.25 was allowed and predicting no change gives 0.44. That supports a large change's direction, and not its size. The other quantities are unchecked. Measured with Sr alone, in other stacks: the most negative of five caps of unknown dose (Kirsch et al., Applied Physics Letters, 2008), whose shifts were 0.25 to 0.6 V in size (Sivasubramani et al., VLSI Symposium 2007).", "limits": "There is no silicon channel, gate metal or fixed charge, and the layer was put at the interface by hand. The potentials have no explicit long-range electrostatics. PET-MAD's energies favour large dipoles more than r²SCAN's do, so it probably exaggerates differences between layers. The slab's free faces can set its gap. The melt's height is fixed by an assumed volume for each oxide, which the added thickness mostly repeats.", "note": "This is one small glass. Its step scatters from glass to glass by 0.6 to 1.2 V, depending on the layer, so only the mean of many is a prediction. A state's shares are as the DFT code divides it among the atoms, and another division would give other shares.", "zero_of_the_shifts": "The blank only adds HfO₂ to HfO₂, which should shift nothing, yet its vacuum step lies 0.26 ± 0.05 V from that of the stack with no layer, for an unknown cause. So the zero of these shifts is unsure by about that much, and those from the blank were mostly more negative than the measured ones.", "threshold_shift_of_all_cells_V": {"mean": -0.976, "standard_error": 0.083, "cells": 127, "mean_from_the_stack_with_no_layer": -0.716}, "r2SCAN": {"vacuum_step_hafnia_less_silica_eV": -1.638, "slab_gap_eV": 4.293, "highest_filled_state_shares": {"Si": 0.01, "O": 0.95, "Hf": 0.03, "La": 0.01, "Sr": 0.0}, "lowest_empty_state_shares": {"Si": 0.0, "O": 0.35, "Hf": 0.37, "La": 0.27, "Sr": 0.01}, "threshold_shift_V": -0.294, "largest_force_left_eV_per_angstrom": 0.676, "dopants": {"La": {"effective_coordination_number": 5.5, "oxygen_bond_angstrom": 2.439, "share_of_its_oxygens_on_Si": 0.48, "share_of_its_oxygens_on_Hf": 0.62}, "Sr": {"effective_coordination_number": 6.78, "oxygen_bond_angstrom": 2.626, "share_of_its_oxygens_on_Si": 0.44, "share_of_its_oxygens_on_Hf": 0.63}}, "Si_O_Si_bridges": 44, "oxygens_on_one_Si": 9, "O_O_bonds": 0}, "structure_from_the_learned_potentials": {"cell_angstrom": [10.5, 10.5, 29.0], "elements": "Si O O O O Si Si O O O Si O Si O O Si Si O Si Si O O O O O O O Si O O Si O O O O O O O Si O Si Si O O Si O Si O O O O Si O O O O Si O O O Si O O Si O O Si O O Si Si Si O Hf Hf O O O O O O O O Hf O Hf O O O O O Hf O Hf O Hf O O O O O Hf Hf O O Hf Hf O O O O O Hf Hf O O O O Hf Hf O O O O Hf Hf O O O O Hf Hf O O Hf Hf O Hf Hf O O O Hf O O La La O O O O O Sr O La Sr O Sr O La Sr O", "tags": "000001011011011100101010101100101100001101100101011011011110000110100100221222121111112221212121122121112212111222111122122112111222222112212211111111111111111111", "positions_angstrom": [[2.89, 8.423, 5.734], [7.888, 6.806, 6.083], [8.286, 2.009, 7.061], [9.665, 8.575, 5.586], [4.387, 8.602, 5.159], [9.151, 2.031, 12.488], [6.776, 9.222, 8.616], [4.124, 3.217, 9.847], [2.57, 7.246, 17.711], [8.072, 8.752, 7.752], [9.533, 8.979, 10.986], [0.275, 5.555, 10.295], [1.938, 3.24, 6.802], [7.067, 0.212, 9.199], [5.767, 4.011, 15.791], [9.299, 6.075, 9.846], [1.843, 8.073, 8.276], [3.144, 2.26, 6.322], [8.128, 5.021, 12.588], [1.388, 6.0, 6.276], [6.227, 2.108, 10.477], [4.971, 0.527, 5.569], [9.662, 8.538, 12.526], [1.742, 9.541, 5.377], [8.318, 5.47, 10.992], [8.966, 5.626, 8.271], [9.361, 7.704, 9.994], [2.051, 4.782, 14.128], [0.643, 9.047, 7.734], [0.4, 2.81, 6.497], [0.367, 1.014, 10.055], [2.182, 4.626, 6.039], [1.938, 8.204, 12.62], [8.983, 3.594, 12.888], [7.006, 9.18, 5.324], [5.868, 2.868, 6.014], [1.496, 6.551, 7.808], [10.315, 5.756, 5.979], [2.668, 7.771, 11.287], [6.447, 8.116, 12.679], [8.16, 8.385, 6.158], [7.016, 0.652, 10.798], [7.592, 1.468, 12.221], [10.125, 0.452, 6.107], [8.85, 5.644, 6.647], [1.968, 1.407, 10.013], [0.329, 9.528, 6.197], [2.14, 8.258, 9.829], [4.987, 1.571, 8.073], [9.996, 1.927, 11.084], [2.716, 6.133, 11.17], [9.874, 1.693, 7.078], [0.207, 9.966, 10.463], [6.311, 8.286, 9.862], [2.157, 7.042, 5.299], [4.238, 8.125, 11.441], [5.742, 8.686, 11.355], [1.908, 3.677, 11.054], [5.738, 10.33, 11.516], [5.635, 9.435, 7.489], [4.702, 1.822, 6.48], [6.578, 3.609, 8.375], [3.113, 8.473, 7.352], [1.425, 5.172, 11.343], [9.636, 1.076, 13.656], [1.97, 3.516, 8.386], [2.521, 2.925, 9.778], [10.328, 1.296, 8.563], [8.047, 4.34, 6.183], [5.507, 2.649, 9.16], [7.188, 3.207, 6.905], [5.518, 9.542, 5.876], [3.621, 1.999, 22.013], [0.12, 0.528, 23.406], [5.401, 2.194, 16.562], [7.116, 1.998, 22.018], [5.366, 4.486, 23.783], [5.371, 6.927, 23.834], [5.22, 8.349, 20.143], [5.372, 9.735, 23.779], [9.744, 5.983, 19.216], [9.715, 1.451, 16.609], [7.491, 5.932, 17.192], [1.783, 9.1, 17.652], [0.659, 3.923, 17.781], [8.969, 7.143, 17.857], [0.117, 4.526, 21.826], [0.115, 7.25, 22.021], [0.126, 9.778, 21.822], [8.997, 3.177, 20.137], [1.873, 9.733, 23.777], [5.489, 5.669, 16.955], [3.618, 4.527, 21.828], [3.412, 7.148, 19.615], [0.118, 2.001, 22.02], [6.928, 9.344, 19.687], [1.96, 8.549, 20.057], [3.619, 7.248, 22.023], [8.866, 4.486, 23.782], [8.821, 8.557, 20.217], [7.123, 7.246, 22.015], [0.185, 4.34, 19.708], [8.447, 10.458, 16.908], [1.836, 9.431, 15.742], [1.873, 1.674, 23.83], [3.621, 0.528, 23.404], [3.666, 3.981, 19.266], [8.865, 6.93, 23.841], [2.186, 5.541, 19.597], [4.306, 1.296, 15.137], [10.318, 6.467, 16.496], [3.625, 9.772, 21.823], [7.119, 5.78, 23.41], [8.867, 3.116, 22.308], [3.471, 4.665, 17.235], [3.703, 9.737, 17.699], [5.074, 7.145, 15.768], [8.614, 0.504, 19.164], [7.118, 0.53, 23.409], [8.868, 8.366, 22.306], [7.082, 2.694, 17.715], [1.866, 4.482, 23.782], [8.873, 9.739, 23.774], [3.426, 4.244, 13.557], [1.689, 5.504, 16.907], [1.868, 8.364, 22.306], [9.019, 9.161, 15.524], [1.263, 0.384, 18.668], [5.374, 3.144, 20.162], [5.366, 1.679, 23.836], [5.368, 3.118, 22.308], [5.372, 8.364, 22.307], [1.862, 6.925, 23.836], [7.119, 9.776, 21.825], [0.114, 5.778, 23.411], [7.183, 2.277, 19.564], [3.974, 2.318, 17.988], [1.869, 3.116, 22.306], [3.616, 5.778, 23.413], [1.001, 5.243, 12.92], [8.867, 1.679, 23.835], [7.12, 4.524, 21.827], [10.249, 10.019, 19.744], [7.489, 8.738, 17.881], [2.238, 6.184, 15.0], [1.32, 1.918, 16.593], [0.311, 7.675, 14.274], [1.97, 3.081, 20.152], [6.064, 0.585, 19.445], [8.216, 9.93, 11.13], [8.727, 5.966, 13.757], [10.215, 8.91, 18.041], [3.607, 0.59, 19.758], [6.712, 0.487, 16.045], [4.297, 9.482, 15.607], [8.765, 4.294, 15.681], [1.233, 3.938, 15.267], [4.936, 6.256, 13.429], [6.563, 4.648, 12.787], [7.942, 9.822, 13.621], [5.134, 2.707, 12.82], [4.838, 5.788, 18.967]]}, "structure_after_r2SCAN": {"cell_angstrom": [10.5, 10.5, 29.0], "elements": "Si O O O O Si Si O O O Si O Si O O Si Si O Si Si O O O O O O O Si O O Si O O O O O O O Si O Si Si O O Si O Si O O O O Si O O O O Si O O O Si O O Si O O Si O O Si Si Si O Hf Hf O O O O O O O O Hf O Hf O O O O O Hf O Hf O Hf O O O O O Hf Hf O O Hf Hf O O O O O Hf Hf O O O O Hf Hf O O O O Hf Hf O O O O Hf Hf O O Hf Hf O Hf Hf O O O Hf O O La La O O O O O Sr O La Sr O Sr O La Sr O", "tags": "000001011011011100101010101100101100001101100101011011011110000110100100221222121111112221212121122121112212111222111122122112111222222112212211111111111111111111", "positions_angstrom": [[2.89, 8.423, 5.734], [7.888, 6.806, 6.083], [8.286, 2.009, 7.061], [9.665, 8.575, 5.586], [4.387, 8.602, 5.159], [9.278, 2.061, 12.424], [6.776, 9.222, 8.616], [4.164, 3.223, 9.804], [3.041, 6.664, 17.438], [8.072, 8.752, 7.752], [9.619, 8.935, 10.888], [0.283, 5.502, 10.328], [1.938, 3.24, 6.802], [7.12, 0.213, 9.16], [6.558, 3.386, 15.591], [9.338, 6.068, 9.812], [1.843, 8.073, 8.276], [3.144, 2.26, 6.322], [8.214, 5.031, 12.508], [1.388, 6.0, 6.276], [6.289, 2.084, 10.47], [4.971, 0.527, 5.569], [9.809, 8.492, 12.417], [1.742, 9.541, 5.377], [8.296, 5.551, 10.931], [8.966, 5.626, 8.271], [9.47, 7.685, 9.882], [2.369, 4.371, 13.891], [0.643, 9.047, 7.734], [0.4, 2.81, 6.497], [0.49, 0.943, 9.986], [2.182, 4.626, 6.039], [1.98, 7.894, 12.545], [9.115, 3.639, 12.631], [7.006, 9.18, 5.324], [5.868, 2.868, 6.014], [1.496, 6.551, 7.808], [10.315, 5.756, 5.979], [2.757, 7.615, 11.206], [6.44, 8.196, 12.794], [8.16, 8.385, 6.158], [7.086, 0.614, 10.753], [7.784, 1.406, 12.114], [10.125, 0.452, 6.107], [8.85, 5.644, 6.647], [2.093, 1.291, 9.851], [0.329, 9.528, 6.197], [2.196, 8.21, 9.815], [4.987, 1.571, 8.073], [10.234, 1.79, 11.146], [2.812, 5.975, 11.003], [9.874, 1.693, 7.078], [0.3, 9.9, 10.361], [6.357, 8.3, 9.895], [2.157, 7.042, 5.299], [4.312, 8.029, 11.41], [5.785, 8.697, 11.399], [1.889, 3.516, 10.964], [5.799, 10.335, 11.487], [5.635, 9.435, 7.489], [4.702, 1.822, 6.48], [6.578, 3.609, 8.375], [3.113, 8.473, 7.352], [1.508, 5.03, 11.238], [9.609, 1.375, 13.831], [1.97, 3.516, 8.386], [2.596, 2.84, 9.708], [10.328, 1.296, 8.563], [8.047, 4.34, 6.183], [5.541, 2.631, 9.167], [7.188, 3.207, 6.905], [5.518, 9.542, 5.876], [4.454, 1.352, 21.811], [0.953, -0.119, 23.204], [6.239, 1.631, 16.446], [7.949, 1.351, 21.816], [6.198, 3.839, 23.581], [6.204, 6.28, 23.632], [6.114, 7.713, 19.981], [6.205, 9.088, 23.577], [10.513, 5.348, 19.044], [10.666, 0.801, 16.517], [8.154, 5.344, 17.069], [2.518, 8.592, 17.446], [1.443, 3.337, 17.606], [9.658, 6.503, 17.741], [0.95, 3.879, 21.624], [0.948, 6.603, 21.819], [0.958, 9.13, 21.62], [9.832, 2.559, 19.945], [2.706, 9.085, 23.575], [6.193, 5.08, 16.665], [4.45, 3.88, 21.626], [4.243, 6.799, 19.216], [0.951, 1.354, 21.818], [7.757, 8.773, 19.507], [2.629, 7.921, 19.902], [4.451, 6.6, 21.821], [9.699, 3.839, 23.58], [9.653, 7.896, 19.985], [7.955, 6.598, 21.813], [1.015, 3.749, 19.527], [9.324, 9.912, 16.817], [3.042, 9.418, 15.797], [2.705, 1.027, 23.628], [4.454, -0.119, 23.202], [4.427, 3.504, 19.074], [9.697, 6.283, 23.639], [3.031, 5.016, 19.374], [5.218, 0.797, 14.99], [10.873, 5.853, 16.306], [4.457, 9.125, 21.621], [7.952, 5.133, 23.208], [9.7, 2.469, 22.106], [4.155, 4.099, 16.944], [4.552, 8.536, 18.018], [5.695, 6.6, 15.569], [9.444, -0.117, 19.078], [7.95, -0.117, 23.207], [9.701, 7.719, 22.104], [8.02, 2.092, 17.507], [2.699, 3.835, 23.58], [9.705, 9.092, 23.572], [3.691, 3.88, 13.186], [2.329, 4.956, 16.68], [2.7, 7.716, 22.104], [9.656, 8.839, 15.214], [2.127, -0.228, 18.556], [6.184, 2.559, 19.926], [6.199, 1.032, 23.634], [6.2, 2.471, 22.106], [6.204, 7.717, 22.105], [2.695, 6.278, 23.634], [7.952, 9.129, 21.623], [0.946, 5.131, 23.209], [8.014, 1.701, 19.377], [4.714, 1.728, 17.766], [2.702, 2.469, 22.104], [4.448, 5.131, 23.211], [1.204, 4.979, 12.853], [9.699, 1.032, 23.633], [7.952, 3.876, 21.625], [11.099, 9.348, 19.582], [8.252, 8.164, 17.682], [2.717, 5.717, 14.783], [2.286, 1.395, 16.393], [0.368, 7.126, 14.049], [2.803, 2.496, 19.953], [6.875, 0.005, 19.175], [8.288, 9.86, 11.068], [8.958, 5.936, 13.615], [10.949, 8.376, 17.74], [4.429, 0.063, 19.611], [7.461, -0.128, 16.035], [5.408, 8.908, 15.82], [9.474, 3.488, 15.549], [1.688, 3.421, 15.019], [4.912, 6.113, 13.2], [6.683, 4.652, 12.787], [8.253, 9.776, 13.588], [5.568, 2.484, 12.982], [5.576, 5.278, 18.642]]}, "run_times": ["melt and quench of 2 cells with the learned potential PET-MAD, 64 runs (162 atoms): 2,197 to 5,242 s each on 4 vCPUs (AMD EPYC, Intel Xeon).", "r²SCAN relaxation, 128 runs (162 atoms): 117 to 1,333 s each on 16 vCPUs (AMD EPYC, Intel Xeon).", "HSE06 single point, 4 runs (162 atoms): 443 to 691 s each on 16 vCPUs (AMD EPYC)."]}